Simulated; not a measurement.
{"formula": "Y2ZnMnO6", "space_group": "P2_1/c", "property": "Bader charges", "method": {"name": "r²SCAN+U (U = 1.7 eV on Mn), with Bader's analysis of the density", "program": "our DFT code", "known_error": "In our tests on over 100 crystals, our DFT code's and VASP's mean charges of an element differed by 0.01 e in the median, and by about 0.3 e at most, in perchlorates, where our DFT code's match a calculation with all the electrons."}, "notes": ["A Bader charge is not an oxidation state: in a salt it's usually smaller, and in an alloy it also counts how the atoms share the space.", "Our own script averages the atoms' charges, and gives any maximum of the density on a bond between two like atoms of a non-metal or metalloid to those atoms.", "The remaining notes are on the crystal's structure and ground state.", "In our tests on oxides, the gap in r²SCAN with a U missed measured ones by 0.5 eV on average, and was about as often too wide as too narrow.", "r²SCAN+U can choose the wrong magnetic order, or give one to a crystal that really has none."], "values": {"mean_charges_e": {"Y": 2.25, "Zn": 1.37, "Mn": 1.98, "O": -1.31}, "mean_basin_volumes_Å3": {"Y": 11.9, "Zn": 8.2, "Mn": 6.5, "O": 11.9}}, "structure": {"cell": {"a": 5.246, "b": 5.579, "c": 9.141, "beta": 124.71}, "sites": [["Y", "4e", 0.2298, 0.0713, 0.7487], ["Zn", "2a", 0, 0, 0], ["Mn", "2d", 0.5, 0, 0.5], ["O", "4e", 0.1518, 0.184, 0.4478], ["O", "4e", 0.2627, 0.7095, 0.4416], ["O", "4e", 0.3685, 0.0381, 0.2599]], "relaxed_in": "r²SCAN+U (U = 1.7 eV on Mn)", "starting_structure": "a calculated one from the Alexandria database"}, "ground_state": {"method": "r²SCAN+U", "program": "our DFT code", "energy_above_hull_meV_per_atom": 0, "magnetic_order": "ferromagnetic"}, "run_times": {"this_property": ["Our DFT code, r²SCAN+U single point with Bader charges (20 atoms, 192 k-points, spin-polarised): 40 s on 16 vCPUs (AMD EPYC)."]}}